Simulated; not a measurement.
{"material": "amorphous Al₅₇Zn₃₇Si₆ oxide", "family": "silicate glasses and oxynitrides", "design": {"base": "Al", "second": "Si", "second_percent": 6, "third": "Zn", "third_percent": 37, "fourth": null, "fourth_percent": 0, "nitrogen": 0}, "nominal_atomic_percent": {"Al": 24.31, "O": 57.36, "Si": 2.56, "Zn": 15.78}, "method": "One cell of this glass, which learned potentials quenched from the melt and DFT then relaxed. One cell's values scatter about the glass's. Springs kept the hot anions from pairing. So fast a quench leaves more disorder than a real glass has, and the composition may really crystallise or unmix. VASP then calculated the cells in r²SCAN+rVV10 at one k-point, without spin. A cell counts as relaxed if no force is over 0.15 eV/Å. A learned potential proposes how the ions follow a strain or a field, and directions in which it slides are pinned. That can leave one cell's modulus a fifth too high. The moduli are Voigt's averages, an upper bound. Neighbours are counted within 1.32 times the cation's usual distance to its three nearest anions, and their means are over the cations. The mean bond length averages each kind of bond's median. The formation energy is from the elements' crystals and molecules, whose runs had their own cutoff and k-meshes, with no correction. The electrons' responses are plain r²SCAN's. The spectrum is of independent electrons on a finer mesh, with the empty bands raised by HSE06's shift. Tauc's line is fitted where α is 30,000 to 200,000 per cm, and no gap is given where it ends well below the cells' lowest transitions. The index is at 633 nm, from ε∞ in a finite field, with that spectrum's dispersion.", "check_against_measurements": {"summary": "Against measurements on dense films and bulk glasses of oxides and oxynitrides, this method's mean error, and its root-mean-square error in a change, were: density 1% low and 5% (45 cases); Young's modulus 18% low and 21% (29 cases); index 1% high and 3% (34 cases); dielectric constant κ 3% low and 37% (76 cases); Tauc gap 13% low and 23% (31 cases, and 1 with no value). Over amorphous materials of all sorts, they were 1% high and 2% for 50 bond lengths, and 1% high and 13% for 53 coordination numbers. No formation energy or thermal conductivity was compared.", "properties": {"density": {"bar": "met", "least_change_taken_as_resolved": "12%"}, "Young's modulus": {"bar": "missed, with an error in a change of 21% (23% among films), against a bar of 11% and 64% for predicting no change", "least_change_taken_as_resolved": "26%"}, "refractive index": {"bar": "missed, with an error in a change of 4.1% among films, against a bar of 3.5% and 19% for predicting no change", "least_change_taken_as_resolved": "7%"}, "dielectric constant κ": {"bar": "missed, with an error in a change of 37% (45% among films), against a bar of 15% and 90% for predicting no change", "least_change_taken_as_resolved": "45%"}, "Tauc gap": {"bar": "missed, with an error in a change of 23%, against a bar of 9% and 39% for predicting no change", "least_change_taken_as_resolved": "26%"}, "mean bond length": {"bar": "missed, with an error in a change of 2.7% among films, against a bar of 2% and 22% for predicting no change", "least_change_taken_as_resolved": "4%"}, "mean coordination number": {"bar": "missed, with an error in a change of 13% (15% among films), against a bar of 10% and 69% for predicting no change", "least_change_taken_as_resolved": "17%"}}}, "atoms_in_the_cell": {"Al": 24, "O": 57, "Si": 3, "Zn": 15}, "density_g_per_cm3": 3.926, "youngs_modulus_gpa": 133.53, "mean_coordination": 4.595, "mean_bond_length_angstrom": 1.879, "formation_energy_ev_per_atom": -2.696, "static_dielectric_constant": 10.339, "refractive_index": 1.746, "bulk_modulus_gpa": 108.505, "shear_modulus_gpa": 51.56, "electronic_dielectric_constant": 2.991, "hse06_gap_between_levels_at_gamma_ev": 4.495, "failures": [], "structure_from_the_learned_potential": {"cubic_cell_side_angstrom": 10.39, "positions_angstrom": {"Al": [[3.14, 3.015, 6.258], [8.669, 0.694, 7.109], [0.288, 2.088, 4.854], [9.602, 3.48, 2.627], [0.041, 8.255, 1.509], [5.461, 0.57, 6.352], [3.076, 0.782, 8.46], [2.442, 4.083, 9.032], [7.161, 9.484, 4.78], [1.289, 6.128, 2.965], [5.791, 7.24, 3.367], [3.429, 1.424, 1.243], [3.66, 5.562, 4.319], [0.418, 9.778, 9.17], [4.945, 3.607, 10.023], [7.214, 2.891, 7.904], [8.351, 6.5, 3.086], [6.465, 4.592, 2.561], [1.301, 0.712, 2.838], [6.245, 1.345, 2.864], [6.938, 9.121, 1.469], [1.043, 6.058, 6.325], [2.3, 3.971, 1.6], [9.867, 2.223, 9.772]], "O": [[9.268, 9.748, 8.236], [5.926, 2.484, 9.139], [7.358, 8.081, 3.776], [10.001, 6.946, 2.721], [8.459, 7.123, 7.905], [6.022, 0.426, 4.385], [8.248, 5.919, 4.767], [0.063, 0.697, 10.302], [8.268, 4.676, 2.436], [7.396, 4.529, 8.682], [0.657, 3.393, 9.152], [4.247, 7.57, 7.338], [10.183, 1.81, 3.08], [3.365, 3.129, 0.308], [1.869, 6.016, 4.715], [3.369, 0.49, 10.152], [2.157, 2.26, 2.207], [3.029, 0.037, 2.49], [0.613, 4.542, 2.16], [1.644, 10.258, 7.987], [3.4, 9.488, 5.637], [4.324, 1.838, 5.638], [3.013, 5.149, 2.708], [5.89, 4.41, 0.873], [8.665, 2.067, 8.531], [4.627, 0.107, 7.901], [5.363, 8.587, 2.252], [2.923, 2.544, 7.971], [5.168, 1.472, 1.492], [4.193, 4.783, 9.003], [6.776, 6.473, 2.049], [0.625, 8.297, 10.122], [4.435, 7.313, 4.655], [9.938, 5.012, 6.574], [8.605, 8.584, 0.979], [5.922, 9.08, 6.066], [0.698, 7.787, 6.436], [5.43, 5.396, 3.755], [9.919, 1.677, 6.372], [1.577, 3.125, 5.561], [7.457, 3.828, 6.24], [6.49, 6.914, 9.388], [1.844, 7.514, 1.938], [9.515, 3.593, 4.482], [7.482, 0.288, 2.192], [8.551, 9.814, 5.746], [3.98, 7.67, 0.01], [1.43, 0.614, 4.644], [9.171, 2.908, 0.851], [2.028, 5.24, 7.576], [1.95, 5.169, 0.066], [0.321, 9.781, 2.282], [6.953, 1.318, 6.923], [8.826, 5.861, 10.207], [4.089, 4.495, 5.78], [6.415, 3.0, 3.386], [6.42, 9.488, 10.127]], "Si": [[4.465, 8.336, 5.939], [8.742, 4.603, 5.513], [7.809, 6.083, 8.917]], "Zn": [[9.282, 0.505, 1.606], [9.261, 8.247, 6.623], [7.811, 4.174, 0.335], [3.475, 8.7, 1.71], [3.5, 0.534, 4.328], [1.474, 9.553, 6.1], [0.064, 5.038, 0.074], [0.348, 3.264, 7.216], [2.165, 7.104, 10.315], [8.132, 8.658, 9.425], [3.982, 5.716, 7.406], [5.037, 8.516, 8.954], [5.833, 3.631, 5.122], [5.524, 0.761, 9.894], [5.397, 6.42, 0.492]]}}, "structure_relaxed_by_dft": {"cubic_cell_side_angstrom": 10.354, "positions_angstrom": {"Al": [[3.118, 3.017, 6.24], [8.649, 0.696, 7.084], [0.292, 2.087, 4.841], [9.56, 3.46, 2.619], [0.054, 8.214, 1.505], [5.446, 0.56, 6.333], [3.071, 0.767, 8.428], [2.434, 4.068, 9.01], [7.155, 9.474, 4.733], [1.29, 6.098, 2.951], [5.754, 7.217, 3.356], [3.412, 1.407, 1.235], [3.644, 5.546, 4.314], [0.429, 9.734, 9.124], [4.922, 3.577, 9.991], [7.19, 2.869, 7.882], [8.311, 6.486, 3.053], [6.429, 4.575, 2.563], [1.303, 0.702, 2.838], [6.224, 1.346, 2.85], [6.922, 9.067, 1.495], [1.035, 6.043, 6.309], [2.287, 3.954, 1.586], [9.833, 2.207, 9.753]], "O": [[9.236, 9.713, 8.204], [5.881, 2.464, 9.08], [7.343, 8.069, 3.727], [9.972, 6.905, 2.708], [8.403, 7.102, 7.843], [5.963, 0.422, 4.363], [8.183, 5.907, 4.736], [0.091, 0.684, 10.262], [8.228, 4.654, 2.418], [7.374, 4.498, 8.661], [0.646, 3.392, 9.146], [4.227, 7.559, 7.32], [10.151, 1.798, 3.082], [3.339, 3.104, 0.294], [1.859, 6.006, 4.703], [3.347, 0.464, 10.119], [2.145, 2.251, 2.2], [3.024, 0.039, 2.48], [0.6, 4.518, 2.136], [1.649, 10.209, 7.944], [3.43, 9.498, 5.624], [4.335, 1.866, 5.639], [2.996, 5.122, 2.705], [5.855, 4.375, 0.877], [8.633, 2.042, 8.514], [4.629, 0.095, 7.883], [5.332, 8.568, 2.255], [2.902, 2.529, 7.947], [5.155, 1.485, 1.48], [4.183, 4.761, 8.976], [6.736, 6.453, 2.029], [0.608, 8.249, 10.069], [4.408, 7.297, 4.645], [9.892, 5.012, 6.549], [8.586, 8.546, 0.992], [5.942, 9.04, 6.04], [0.703, 7.774, 6.406], [5.39, 5.39, 3.734], [9.901, 1.681, 6.363], [1.567, 3.144, 5.528], [7.422, 3.817, 6.234], [6.452, 6.886, 9.348], [1.837, 7.481, 1.918], [9.46, 3.582, 4.466], [7.464, 0.272, 2.226], [8.546, 9.811, 5.695], [3.966, 7.646, 10.353], [1.452, 0.627, 4.638], [9.105, 2.847, 0.872], [2.005, 5.223, 7.568], [1.961, 5.152, 0.073], [0.328, 9.738, 2.278], [6.939, 1.309, 6.887], [8.799, 5.859, 10.158], [4.07, 4.491, 5.774], [6.385, 2.99, 3.393], [6.418, 9.453, 10.118]], "Si": [[4.471, 8.319, 5.925], [8.69, 4.598, 5.493], [7.772, 6.061, 8.866]], "Zn": [[9.249, 0.493, 1.593], [9.222, 8.231, 6.586], [7.791, 4.167, 0.346], [3.453, 8.664, 1.696], [3.551, 0.544, 4.286], [1.476, 9.531, 6.045], [0.072, 5.055, 0.073], [0.339, 3.268, 7.206], [2.162, 7.085, 10.238], [8.119, 8.616, 9.406], [3.974, 5.712, 7.395], [5.032, 8.496, 8.927], [5.789, 3.557, 5.143], [5.519, 0.746, 9.859], [5.354, 6.372, 0.48]]}}, "run_times": ["melt and quench on the learned potential PET-MAD-S 1.6 (with VASP's single points, to correct its pressure), 6 runs (98 to 101 atoms): 2,015 to 3,957 s each on 16 vCPUs (AMD EPYC, Intel Xeon).", "r²SCAN+rVV10 relaxation in VASP, 6 runs (98 to 101 atoms): 427 to 2,318 s each on 16 vCPUs (AMD EPYC, Intel Xeon).", "r²SCAN response to a field in VASP, 4 runs (98 to 101 atoms): 960 to 1,525 s each on 16 vCPUs (AMD EPYC, Intel Xeon).", "r²SCAN+rVV10 force constants in VASP, 4 runs (98 to 101 atoms): 997 to 1,490 s each on 16 vCPUs (AMD EPYC, Intel Xeon).", "r²SCAN+rVV10 elastic constants in VASP, 6 runs (98 to 101 atoms): 1,353 to 2,378 s each on 16 vCPUs (AMD EPYC, Intel Xeon).", "HSE06 levels in VASP, 4 runs (98 to 101 atoms): 117 to 262 s each on 16 vCPUs (AMD EPYC, Intel Xeon).", "r²SCAN optical spectrum in VASP, 4 runs (98 to 101 atoms): 1,222 to 1,368 s each on 16 vCPUs (AMD EPYC)."]}